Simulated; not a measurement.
{"formula": "Ta3VB8", "space_group": "P6/mmm", "property": "magnetic moments under pressure", "method": {"name": "r²SCAN, from cells of slightly less and more volume with the shape and atoms relaxed, at 0 K", "program": "dft", "known_error": "In our tests of r²SCAN on three strongly magnetic metals, the net moment's fall with pressure was within 12% of the measured one in two of them, but three times too small in YFe₂, and in 29 crystals whose d ln m/d ln V was 1 or more, another meta-GGA found no magnetic order in half, and typically differed by a factor of two in the rest."}, "notes": ["The values leave out spin–orbit coupling."], "caution": "The crystal's structure or ground state is in some doubt; see the notes after the results.", "structure": {"cell": {"a": 3.068, "c": 12.931}, "sites": [["Ta", "1a", 0, 0, 0], ["Ta", "2e", 0, 0, 0.2572], ["V", "1b", 0, 0, 0.5], ["B", "4h", "1/3", "2/3", 0.1289], ["B", "4h", "1/3", "2/3", 0.385]], "relaxed_in": "r²SCAN", "starting_structure": "a calculated one, made by putting other elements into a structure from the Materials Project or the Crystallography Open Database and relaxing it with the learned potential PET-OMat"}, "values": {"log_moment_slope_with_log_volume": null, "hydrostatic_bulk_modulus_GPa": 281}, "ground_state": {"method": "r²SCAN", "program": "dft", "energy_above_hull_meV_per_atom": 53, "magnetic_order": "antiferromagnetic", "kind_of_order_is_decided_in_this_method": false}, "notes_on_the_results": {"notes": ["With 2% less and more volume (steps of 0.02 in ln V), and the shape and atoms relaxed, in the same magnetic order, the pressure changes by +6.36 and −4.89 GPa, which is a bulk modulus of 281 GPa. Each 1% of volume changes a by 0.25% and c by 0.48%.", "The moments are too weak for a slope, at 0.025 μB per atom. From the squeezed cell to the stretched one, the integral of the spin density's size is 0.000, 0.025 and 0.095 μB per atom.", "The remaining notes are on the crystal's structure and ground state.", "The magnetic order is undecided, since the lowest states are too close to rank with confidence. Only some starts reach its moments, and DFT often gives such a metal moments that the real one lacks, so this one's may not be real."]}, "run_times": {"this_property": ["r²SCAN relaxation in a fixed cell, 11 runs (24 atoms, 420 k-points, spin-polarised): from 54 s (4 steps) to 1.7 min (7 steps) on 16 vCPUs, summing to 13 min."]}}